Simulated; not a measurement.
{"formula": "Cu6FeGeS8", "space_group": "F-43m", "property": "orbital make-up of the electronic states", "method": {"name": "r²SCAN, with Löwdin's projections of the states", "program": "our DFT code", "known_error": "In our tests on 61 crystals, our DFT code and VASP agreed within 0.05 eV on a centre and 1 point on a share nine times in ten, but another choice of orbitals often changes a share by 10 to 60% of itself, and typically moves a centre by 0.1 eV, or by 0.3 for an early metal's d and 0.7 for a metal's p."}, "notes": ["Our DFT code projects the states on free atoms' orbitals, made orthogonal by Löwdin's method, and our own script averages over energy, so counts and shares are approximate.", "A shell's centre is the mean energy of the middle 80% of its filled states, over all its element's atoms, and its marks are the means around their 10% and 90% points. Its count includes its share of the bonds, so a formally empty shell has one too.", "Energies are from the Fermi level, and states are counted down to −12 eV, or −17 for Ge 4s, Ge 4p and S 3p. A shell may have gaps between its marks, so its centre is a mean and needn't be a level. Weight in a distant band can pull a mark far out, and the centre too.", "Densities of states are of both spins, and are converged to about 5%, except beside narrow peaks and in dips. Those at the Fermi level are averaged over about 0.1 eV, so beside a steep edge they take in its tail.", "The rest of the states lies in shells that aren't named, such as most elements' outer s, or in no orbital, as between the atoms. Most metals' empty p shells aren't projected on, so their neighbours' counts and shares take in part of that weight.", "The remaining notes are on the crystal's structure and ground state.", "Without a U, r²SCAN can turn an insulating sulfide or selenide with moments into a metal, as r²SCAN did GaV₄S₈ in our tests, though most such metals had no gap in HSE06 either.", "r²SCAN can give a metal moments that are too large, or that the real one lacks, and can choose the wrong order."], "values": {"filled_shells": {"Cu 3d": {"electrons_per_atom": 9.6, "centre_eV": -2.33, "lower_mark_eV": -4.2, "upper_mark_eV": -0.9}, "Fe 3d": {"electrons_per_atom": 6.2, "centre_eV": -3.77, "lower_mark_eV": -5.5, "upper_mark_eV": -1.0}, "Ge 4s": {"electrons_per_atom": 1.3, "centre_eV": -10.55, "lower_mark_eV": -15.0, "upper_mark_eV": -5.7}, "Ge 4p": {"electrons_per_atom": 2.1, "centre_eV": null, "lower_mark_eV": null, "upper_mark_eV": -2.2}, "S 3p": {"electrons_per_atom": 4.8, "centre_eV": -3.81, "lower_mark_eV": -5.7, "upper_mark_eV": -0.7}}, "states_at_the_fermi_level_per_eV_per_atom": 0.48, "mean_states_per_eV_per_atom_in_ranges_from_the_fermi_level": {"−1.5 to 0 eV": 0.97, "−0.3 to 0 eV": 0.78, "0 to 0.3 eV": 0.3, "0 to 1.5 eV": 0.27}, "shares_at_the_fermi_level_percent": {"S 3p": 51, "Cu 3d": 41, "Fe 3d": 3, "the rest": 4}, "states_at_the_fermi_level_per_eV_per_atom_of_its_element": {"Cu 3d": 0.53, "Fe 3d": 0.25, "Ge 4s": 0.005, "Ge 4p": 0.023, "S 3p": 0.49}}, "structure": {"cell": {"a": 10.447}, "sites": [["Cu", "24f", 0.2455, 0, 0], ["Fe", "4c", 0.25, 0.25, 0.25], ["Ge", "4d", 0.75, 0.75, 0.75], ["S", "16e", 0.1268, 0.1268, 0.1268], ["S", "16e", 0.6254, 0.6254, 0.6254]], "relaxed_in": "r²SCAN", "starting_structure": "a calculated one from the Materials Project"}, "ground_state": {"method": "r²SCAN", "program": "our DFT code", "energy_above_hull_meV_per_atom": 6, "magnetic_order": "ferromagnetic"}, "notes_on_the_results": {"notes": ["Part of Ge 4p lies far down, among the s bands, which pull its lower mark down to −13.8 eV, and can pull its centre too, which comes out at −6.98 eV, so neither is given as a value.", "Within 1.5 eV of the Fermi level the density of states, per eV and atom and averaged over about 0.1 eV, is highest (1.32) at −1.45 eV. It stays above half of that from −2.68 to −0.03 eV, which reaches beyond those 1.5 eV. Within 1.5 eV of the Fermi level it is lowest (0.17) at +1.35 eV."]}, "run_times": {"this_property": ["Our DFT code, r²SCAN single point with density of states (16 atoms, 6×6×6 k-mesh, 11×11×11 k-mesh for the density of states, spin-polarised): 64 s on 16 vCPUs (AMD EPYC)."]}}